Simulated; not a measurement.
{"material": "Pd₅In₃ on CdZnTe₂(001)", "family": "metallic compounds on III–V and II–VI semiconductors", "design": {"semiconductor": "CdZnTe2", "face": "(001)", "contact": "Pd5In3"}, "name": "Pd₅In₃ on CdZnTe₂(001)", "semiconductor": "CdZnTe2", "semiconductor_face": "(001)", "contact": "Pd5In3", "contact_structure": "relaxed from COD 1539292", "contact_space_group": "Pbam", "spin": "none, so any magnetic order is left out", "terminating_element": null, "segregated_element": null, "method": "Periodic cells of alternating semiconductor and contact, each with two interfaces and its own orientation of the contact, which takes the strain. The learned potential PET-MAD chose each cell's endings and arrangement. Our DFT code then relaxed all but the semiconductor's middle in r²SCAN (PAW, 480 eV). A barrier joins r²SCAN's Fermi level to the bulk's HSE06 band edges through the electrostatic potential in that middle, with spin–orbit coupling in the valence edge. It and the interface energy are means of the cell's two interfaces. The interface energy is against the bulk semiconductor and the strained contact, whose strain energy is the learned potential's, at the chemical potentials given, which are in the middle of any range that is left free, and against the pure element for any added atoms. That with no reservoir has each cell at the potentials that favour it least, of those that the two crystals allow with the difference between the two mixed elements held as given. A relaxation has settled once its forces are under 0.12 eV/Å and the next step promises under 0.03 eV, or once they are under 0.35 eV/Å and two steps have gained under 0.03 eV.", "check_against_measurements": {"summary": "This method failed its comparison with measurements on such contacts. Against 47 published barriers of cleanly laid contacts on III–V crystals, nearly all pure metals and two on an antimony-covered face, it was 0.30 eV off (root mean square), and 0.19 eV too low on average. The difference between two contacts on one crystal was 0.22 eV off, which is worse than the 0.17 eV of predicting none, though the difference between two semiconductors under one metal did beat that. These compounds, the ordered alloys and interface energies are unchecked. So these values are this method's, and aren't known to be a real contact's.", "properties": {}}, "notes": ["with one cell, the barrier is that of the arrangement found, and another search could give a different one", "every interface is clean and at 0 K; the search lets the outer 3 to 4 Å of each crystal mix, which for a reactive metal can take up most or all of the contact, as that may be only 11 Å thick", "the search is short and can miss the lowest arrangement, and the barriers have no image lowering or band bending", "the k-mesh is shifted to leave out the zone's centre, so states at a band's very edge aren't sampled; a negative barrier means that the Fermi level lies in the band, and its size is rough", "VASP supplied the band edges' small steps from the k-mesh to the true extrema, and the spin–orbit shift", "the two mixed elements' chemical potentials differ as the energies of formation of CdTe and ZnTe do, or as nearly as the contact allows", "CdZnTe₂ is an ordered crystal, which stands for the alloy with equal parts", "a parent compound's calculated gap is 0.2 to 0.4 eV too narrow, so this crystal's is probably narrower than the real alloy's", "the comparison with measurements above has no II–VI crystal; in a separate one, electron barriers on ZnS, ZnTe and CdTe were nearly 0.4 eV too low"], "caution": "Some of these results are doubtful; see the notes after them.", "electron_barrier_eV": 0.69, "hole_barrier_eV": 0.79, "hse06_band_gap_eV": 1.48, "interface_energy_J_per_m2": 0.85, "interface_energy_with_no_reservoir_J_per_m2": 1.16, "values_are": "means over the cells", "cells_without_a_result": 0, "barrier_standard_error_eV": 0.14, "barrier_standard_error_is": "from the 0.14 eV by which such a contact's cells usually scatter", "chemical_potentials_against_the_elements_eV": {"Cd": -0.56, "Zn": -0.56, "Te": -0.56, "Pd": -0.47, "In": -0.78}, "cells": [{"contact_face": "(010)", "contact_strains_percent": [5.9, -5.9], "area_angstrom2": 119.8, "formula": "Cd24In44Pd75Te55Zn24", "electron_barrier_eV": 0.69, "hole_barrier_eV": 0.79, "interface_energy_J_per_m2": 0.85, "rough_electron_barriers_at_the_semiconductors_upper_and_lower_faces_from_the_field_in_its_middle_eV": [0.79, 0.59], "k_mesh": [4, 2, 1], "largest_force_eV_per_angstrom": 0.043, "relaxation_settled": true, "thickest_mixed_layer_angstrom": 1.1, "contact_atoms": 119, "contact_atoms_over_3.6_angstrom_from_the_semiconductors": 89, "structure_from_the_learned_potential": {"lattice_angstrom": [[4.468, 8.936, 0.0], [-8.936, 8.936, 0.0], [-4.821, -0.739, 44.944]], "species": ["Pd", "Pd", "Pd", "Pd", "Pd", "In", "In", "In", "In", "In", "Pd", "Pd", "Pd", "Pd", "Pd", "Pd", "Pd", "Pd", "Pd", "Pd", "In", "In", "In", "In", "In", "Pd", "Pd", "Pd", "Pd", "Pd", "Pd", "Te", "Te", "Te", "Te", "Te", "Te", "Cd", "Cd", "Cd", "Cd", "Cd", "Cd", "Te", "Te", "Te", "Te", "Te", "Te", "Zn", "Zn", "Zn", "Zn", "Zn", "Zn", "Te", "Te", "Te", "Te", "Te", "Te", "Cd", "Cd", "Cd", "Cd", "Cd", "Cd", "Te", "Te", "Te", "Te", "Te", "Te", "Zn", "Zn", "Zn", "Zn", "Zn", "Zn", "Te", "Te", "Te", "Te", "Te", "Te", "Cd", "Cd", "Cd", "Cd", "Cd", "Cd", "Te", "Te", "Te", "Te", "Te", "Te", "Zn", "Zn", "Zn", "Zn", "Zn", "Zn", "Te", "Te", "Te", "Te", "Te", "Te", "Cd", "Cd", "Cd", "Cd", "Cd", "Cd", "Te", "Te", "Te", "Te", "Te", "Te", "Zn", "Zn", "Zn", "Zn", "Zn", "Zn", "Te", "Te", "Te", "Te", "Te", "Te", "Pd", "Pd", "In", "In", "In", "In", "Pd", "Te", "Pd", "Pd", "In", "Pd", "Pd", "Pd", "Pd", "In", "In", "In", "In", "Pd", "Pd", "Pd", "Pd", "Pd", "Pd", "Pd", "Pd", "Pd", "Pd", "In", "In", "In", "In", "In", "Pd", "Pd", "Pd", "Pd", "Pd", "In", "In", "In", "In", "In", "Pd", "Pd", "Pd", "Pd", "Pd", "Pd", "Pd", "Pd", "Pd", "Pd", "In", "In", "In", "In", "In", "Pd", "Pd", "Pd", "Pd", "Pd", "Pd", "Pd", "Pd", "Pd", "Pd", "In", "In", "In", "In", "In", "Pd", "Pd", "Pd", "Pd", "Pd", "Pd", "Pd", "Pd", "Pd", "Pd", "In", "In", "In", "In", "In"], "cartesian_positions_angstrom": [[-4.235, 6.092, -17.432], [2.898, 9.572, -17.422], [-7.005, 11.371, -17.443], [-3.392, 13.249, -17.441], [-0.697, 7.831, -17.393], [-2.122, 10.756, -17.11], [-5.713, 8.906, -17.088], [0.516, 5.317, -17.053], [-4.824, 16.032, -17.056], [-3.01, 3.63, -16.994], [-5.917, 13.722, -16.028], [0.355, 10.23, -15.991], [-3.162, 8.459, -15.979], [-2.314, 15.532, -15.946], [-0.544, 2.974, -15.913], [-4.563, 11.098, -15.906], [1.662, 7.485, -15.756], [-0.996, 12.892, -15.714], [-8.135, 9.143, -15.542], [-1.756, 5.74, -15.47], [-4.318, 6.299, -14.742], [2.783, 9.795, -14.706], [-7.04, 11.458, -14.712], [-3.494, 13.283, -14.672], [-0.761, 8.149, -14.624], [-5.471, 8.754, -14.348], [-4.784, 15.658, -14.316], [0.831, 5.041, -14.318], [-3.06, 3.264, -14.258], [-2.068, 10.655, -14.33], [-4.866, 11.353, -13.093], [-7.671, 8.402, -12.878], [-1.384, 4.754, -12.872], [-1.023, 13.05, -12.847], [-5.984, 13.8, -12.727], [-3.308, 8.992, -12.673], [1.355, 8.862, -12.425], [-2.091, 15.314, -11.205], [-2.322, 2.435, -11.253], [-6.73, 10.824, -11.194], [-2.233, 6.761, -11.024], [-2.26, 11.119, -10.995], [2.32, 6.853, -10.709], [-0.04, 2.227, -9.461], [-4.47, 6.695, -9.307], [-4.538, 11.19, -9.302], [0.016, 11.196, -9.304], [-4.28, 15.612, -9.266], [-0.042, 6.701, -9.218], [-4.473, 4.465, -7.819], [-4.467, 8.962, -7.83], [-4.477, 13.397, -7.804], [0.013, 0.041, -7.862], [-0.002, 4.402, -7.847], [0.006, 8.967, -7.806], [-2.234, 13.403, -6.376], [-6.702, 8.936, -6.376], [2.234, 4.468, -6.376], [2.234, 8.936, -6.376], [-2.234, 4.468, -6.376], [-2.234, 8.936, -6.376], [-2.234, 11.169, -4.653], [-6.702, 6.702, -4.653], [-6.702, 11.169, -4.653], [2.234, 6.702, -4.653], [-2.234, 2.234, -4.653], [-2.234, 6.702, -4.653], [0.0, 11.169, -2.929], [-4.468, 6.702, -2.929], [-4.468, 11.169, -2.929], [-4.468, 15.637, -2.929], [0.0, 2.234, -2.929], [0.0, 6.702, -2.929], [-4.468, 4.468, -1.464], [-4.468, 8.936, -1.464], [-4.468, 13.403, -1.464], [0.0, 0.0, -1.464], [0.0, 4.468, -1.464], [0.0, 8.936, -1.464], [-2.234, 13.403, 0.0], [-6.702, 8.936, 0.0], [2.234, 4.468, 0.0], [2.234, 8.936, 0.0], [-2.234, 4.468, 0.0], [-2.234, 8.936, 0.0], [-2.234, 11.169, 1.724], [-6.702, 6.702, 1.724], [-6.702, 11.169, 1.724], [2.234, 6.702, 1.724], [-2.234, 2.234, 1.724], [-2.234, 6.702, 1.724], [0.0, 11.169, 3.447], [-4.468, 6.702, 3.447], [-4.468, 11.169, 3.447], [-4.468, 15.637, 3.447], [0.0, 2.234, 3.447], [0.0, 6.702, 3.447], [-4.468, 4.468, 4.912], [-4.468, 8.936, 4.912], [-4.468, 13.403, 4.912], [0.0, 0.0, 4.912], [0.0, 4.468, 4.912], [0.0, 8.936, 4.912], [-2.234, 13.403, 6.376], [-6.702, 8.936, 6.376], [2.234, 4.468, 6.376], [2.234, 8.936, 6.376], [-2.234, 4.468, 6.376], [-2.234, 8.936, 6.376], [-2.225, 11.164, 8.108], [-6.639, 6.707, 8.109], [-6.765, 11.165, 8.124], [2.29, 6.695, 8.064], [-2.25, 2.235, 8.077], [-2.218, 6.714, 8.093], [0.056, 6.743, 9.76], [-4.443, 15.597, 9.804], [0.017, 11.199, 9.836], [-4.484, 11.088, 9.824], [-0.08, 2.226, 9.861], [-4.416, 6.715, 9.87], [-4.415, 13.333, 11.226], [-0.127, 4.559, 11.236], [0.188, 8.947, 11.252], [4.411, 8.858, 11.291], [-4.384, 4.476, 11.339], [-4.405, 8.92, 11.398], [-6.749, 13.201, 12.518], [-2.206, 13.426, 12.681], [-2.006, 8.773, 12.736], [-6.833, 8.959, 12.79], [-2.213, 4.599, 12.903], [2.265, 9.0, 12.938], [-7.275, 11.154, 14.16], [-2.725, 6.656, 14.571], [-1.034, 2.449, 14.617], [-2.961, 15.707, 14.659], [-0.807, 10.679, 14.767], [2.078, 5.625, 14.938], [0.803, 8.164, 15.076], [-4.229, 8.8, 15.224], [-1.872, 13.142, 15.256], [0.683, 3.682, 16.289], [-3.868, 4.538, 16.212], [-4.569, 14.336, 16.28], [1.49, 10.682, 16.264], [-5.38, 6.799, 16.36], [-1.839, 8.752, 16.348], [-0.699, 6.216, 16.381], [-7.033, 10.044, 16.516], [3.021, 8.174, 16.564], [-3.575, 11.73, 16.614], [-3.439, 16.622, 17.514], [-0.977, 11.326, 17.535], [1.8, 5.915, 17.668], [-1.752, 4.04, 17.698], [-4.516, 9.433, 17.752], [-0.504, 1.434, 17.808], [-5.863, 12.199, 17.855], [-3.034, 6.704, 17.866], [0.471, 8.498, 17.868], [-2.208, 13.877, 17.909], [-2.019, 9.101, 19.008], [-4.68, 14.461, 19.002], [1.459, 10.843, 18.985], [-5.599, 7.252, 19.038], [0.637, 3.707, 19.042], [-0.589, 6.176, 19.284], [-3.293, 11.569, 19.367], [2.999, 7.989, 19.319], [-4.185, 4.419, 19.214], [-6.906, 9.806, 19.295], [0.611, 8.215, 20.593], [-2.04, 13.608, 20.626], [-0.318, 1.117, 20.592], [-2.955, 6.428, 20.583], [-5.655, 11.831, 20.6], [-0.75, 10.959, 20.584], [-3.4, 16.318, 20.576], [-1.658, 3.764, 20.6], [-4.322, 9.155, 20.603], [1.963, 5.579, 20.582], [-1.764, 8.506, 21.864], [-4.424, 13.881, 21.865], [1.788, 10.28, 21.869], [-5.315, 6.735, 21.888], [0.922, 3.144, 21.875], [-0.321, 5.616, 22.196], [-3.007, 10.999, 22.221], [3.267, 7.432, 22.201], [-3.9, 3.842, 22.211], [-6.581, 9.237, 22.196], [0.761, 7.907, 23.332], [-1.913, 13.295, 23.352], [-0.13, 0.792, 23.332], [-2.805, 6.131, 23.322], [-5.484, 11.527, 23.341], [-0.593, 10.598, 23.517], [-3.235, 15.991, 23.508], [-1.475, 3.436, 23.512], [-4.145, 8.825, 23.521], [2.116, 5.254, 23.504], [-1.653, 8.286, 24.648], [-4.328, 13.705, 24.646], [1.884, 10.073, 24.641], [-5.228, 6.522, 24.661], [1.031, 2.976, 24.652], [-0.415, 5.795, 24.986], [-3.121, 11.211, 24.996], [3.171, 7.615, 24.973], [-4.011, 4.03, 24.989], [-6.651, 9.445, 24.977], [0.608, 8.2, 26.3], [-2.071, 13.611, 26.315], [-0.299, 1.113, 26.215], [-2.972, 6.434, 26.26], [-5.621, 11.866, 26.299], [-0.776, 10.921, 26.25], [-3.389, 16.334, 26.232], [-1.65, 3.743, 26.227], [-4.288, 9.136, 26.251], [1.965, 5.582, 26.245]]}, "structure_relaxed_in_r2scan": {"lattice_angstrom": [[4.468, 8.936, 0.0], [-8.936, 8.936, 0.0], [-4.826, -0.75, 44.926]], "species": ["Pd", "Pd", "Pd", "Pd", "Pd", "In", "In", "In", "In", "In", "Pd", "Pd", "Pd", "Pd", "Pd", "Pd", "Pd", "Pd", "Pd", "Pd", "In", "In", "In", "In", "In", "Pd", "Pd", "Pd", "Pd", "Pd", "Pd", "Te", "Te", "Te", "Te", "Te", "Te", "Cd", "Cd", "Cd", "Cd", "Cd", "Cd", "Te", "Te", "Te", "Te", "Te", "Te", "Zn", "Zn", "Zn", "Zn", "Zn", "Zn", "Te", "Te", "Te", "Te", "Te", "Te", "Cd", "Cd", "Cd", "Cd", "Cd", "Cd", "Te", "Te", "Te", "Te", "Te", "Te", "Zn", "Zn", "Zn", "Zn", "Zn", "Zn", "Te", "Te", "Te", "Te", "Te", "Te", "Cd", "Cd", "Cd", "Cd", "Cd", "Cd", "Te", "Te", "Te", "Te", "Te", "Te", "Zn", "Zn", "Zn", "Zn", "Zn", "Zn", "Te", "Te", "Te", "Te", "Te", "Te", "Cd", "Cd", "Cd", "Cd", "Cd", "Cd", "Te", "Te", "Te", "Te", "Te", "Te", "Zn", "Zn", "Zn", "Zn", "Zn", "Zn", "Te", "Te", "Te", "Te", "Te", "Te", "Pd", "Pd", "In", "In", "In", "In", "Pd", "Te", "Pd", "Pd", "In", "Pd", "Pd", "Pd", "Pd", "In", "In", "In", "In", "Pd", "Pd", "Pd", "Pd", "Pd", "Pd", "Pd", "Pd", "Pd", "Pd", "In", "In", "In", "In", "In", "Pd", "Pd", "Pd", "Pd", "Pd", "In", "In", "In", "In", "In", "Pd", "Pd", "Pd", "Pd", "Pd", "Pd", "Pd", "Pd", "Pd", "Pd", "In", "In", "In", "In", "In", "Pd", "Pd", "Pd", "Pd", "Pd", "Pd", "Pd", "Pd", "Pd", "Pd", "In", "In", "In", "In", "In", "Pd", "Pd", "Pd", "Pd", "Pd", "Pd", "Pd", "Pd", "Pd", "Pd", "In", "In", "In", "In", "In"], "cartesian_positions_angstrom": [[-4.223, 6.097, -17.433], [2.929, 9.556, -17.439], [-7.004, 11.35, -17.477], [-3.387, 13.259, -17.456], [-0.679, 7.809, -17.396], [-2.106, 10.761, -17.12], [-5.696, 8.9, -17.088], [0.52, 5.286, -17.056], [-4.801, 16.018, -17.066], [-3.012, 3.643, -16.976], [-5.895, 13.7, -16.065], [0.385, 10.22, -16.04], [-3.141, 8.455, -15.996], [-2.297, 15.536, -15.968], [-0.554, 2.941, -15.954], [-4.566, 11.119, -15.934], [1.68, 7.477, -15.82], [-1.0, 12.89, -15.674], [-8.143, 9.153, -15.562], [-1.749, 5.773, -15.477], [-4.317, 6.318, -14.733], [2.75, 9.762, -14.688], [-7.053, 11.474, -14.738], [-3.48, 13.28, -14.662], [-0.708, 8.155, -14.608], [-5.462, 8.781, -14.353], [-4.795, 15.634, -14.326], [0.887, 5.068, -14.338], [-3.014, 3.236, -14.244], [-2.078, 10.58, -14.375], [-4.886, 11.331, -13.116], [-7.686, 8.393, -12.92], [-1.352, 4.794, -12.928], [-1.008, 13.043, -12.813], [-5.95, 13.795, -12.687], [-3.326, 9.038, -12.625], [1.356, 8.805, -12.361], [-2.106, 15.323, -11.232], [-2.374, 2.448, -11.344], [-6.726, 10.852, -11.173], [-2.23, 6.744, -11.04], [-2.304, 11.154, -10.98], [2.318, 6.794, -10.664], [-0.075, 2.233, -9.493], [-4.472, 6.698, -9.322], [-4.552, 11.202, -9.258], [0.007, 11.201, -9.318], [-4.263, 15.621, -9.243], [-0.06, 6.689, -9.201], [-4.475, 4.465, -7.834], [-4.468, 8.957, -7.834], [-4.477, 13.411, -7.795], [0.009, 0.056, -7.875], [-0.004, 4.387, -7.856], [0.005, 8.975, -7.823], [-2.234, 13.403, -6.376], [-6.702, 8.936, -6.376], [2.234, 4.468, -6.376], [2.234, 8.936, -6.376], [-2.234, 4.468, -6.376], [-2.234, 8.936, -6.376], [-2.234, 11.169, -4.653], [-6.702, 6.702, -4.653], [-6.702, 11.169, -4.653], [2.234, 6.702, -4.653], [-2.234, 2.234, -4.653], [-2.234, 6.702, -4.653], [0.0, 11.169, -2.929], [-4.468, 6.702, -2.929], [-4.468, 11.169, -2.929], [-4.468, 15.637, -2.929], [0.0, 2.234, -2.929], [0.0, 6.702, -2.929], [-4.468, 4.468, -1.464], [-4.468, 8.936, -1.464], [-4.468, 13.403, -1.464], [0.0, 0.0, -1.464], [0.0, 4.468, -1.464], [0.0, 8.936, -1.464], [-2.234, 13.403, 0.0], [-6.702, 8.936, 0.0], [2.234, 4.468, 0.0], [2.234, 8.936, 0.0], [-2.234, 4.468, 0.0], [-2.234, 8.936, 0.0], [-2.234, 11.169, 1.724], [-6.702, 6.702, 1.724], [-6.702, 11.169, 1.724], [2.234, 6.702, 1.724], [-2.234, 2.234, 1.724], [-2.234, 6.702, 1.724], [0.0, 11.169, 3.447], [-4.468, 6.702, 3.447], [-4.468, 11.169, 3.447], [-4.468, 15.637, 3.447], [0.0, 2.234, 3.447], [0.0, 6.702, 3.447], [-4.468, 4.468, 4.912], [-4.468, 8.936, 4.912], [-4.468, 13.403, 4.912], [0.0, 0.0, 4.912], [0.0, 4.468, 4.912], [0.0, 8.936, 4.912], [-2.234, 13.403, 6.376], [-6.702, 8.936, 6.376], [2.234, 4.468, 6.376], [2.234, 8.936, 6.376], [-2.234, 4.468, 6.376], [-2.234, 8.936, 6.376], [-2.229, 11.164, 8.113], [-6.642, 6.708, 8.119], [-6.765, 11.166, 8.132], [2.285, 6.693, 8.071], [-2.255, 2.233, 8.084], [-2.226, 6.714, 8.1], [0.051, 6.756, 9.757], [-4.446, 15.618, 9.803], [0.011, 11.208, 9.834], [-4.482, 11.094, 9.824], [-0.083, 2.24, 9.856], [-4.414, 6.718, 9.874], [-4.426, 13.347, 11.222], [-0.141, 4.575, 11.234], [0.187, 8.96, 11.26], [4.418, 8.89, 11.292], [-4.383, 4.481, 11.345], [-4.414, 8.927, 11.409], [-6.753, 13.241, 12.492], [-2.214, 13.458, 12.673], [-2.006, 8.8, 12.744], [-6.83, 8.961, 12.789], [-2.214, 4.592, 12.911], [2.261, 9.015, 12.944], [-7.322, 11.184, 14.135], [-2.672, 6.637, 14.575], [-1.041, 2.467, 14.622], [-2.922, 15.722, 14.64], [-0.853, 10.662, 14.799], [2.125, 5.508, 14.981], [0.806, 8.179, 15.088], [-4.234, 8.724, 15.232], [-1.879, 13.144, 15.254], [0.652, 3.681, 16.324], [-3.862, 4.495, 16.203], [-4.523, 14.395, 16.308], [1.469, 10.684, 16.278], [-5.369, 6.747, 16.382], [-1.835, 8.724, 16.37], [-0.67, 6.203, 16.396], [-7.034, 10.092, 16.503], [3.03, 8.142, 16.561], [-3.594, 11.738, 16.614], [-3.407, 16.666, 17.536], [-0.984, 11.315, 17.569], [1.794, 5.924, 17.696], [-1.78, 4.041, 17.757], [-4.539, 9.443, 17.742], [-0.516, 1.429, 17.806], [-5.865, 12.23, 17.877], [-3.015, 6.659, 17.884], [0.491, 8.469, 17.888], [-2.206, 13.846, 17.945], [-2.022, 9.091, 19.01], [-4.667, 14.477, 19.016], [1.463, 10.827, 18.998], [-5.592, 7.234, 19.047], [0.633, 3.696, 19.061], [-0.585, 6.167, 19.316], [-3.318, 11.558, 19.37], [3.004, 7.997, 19.331], [-4.201, 4.419, 19.255], [-6.901, 9.829, 19.309], [0.603, 8.225, 20.597], [-2.067, 13.604, 20.645], [-0.318, 1.13, 20.586], [-2.961, 6.441, 20.59], [-5.664, 11.85, 20.613], [-0.76, 10.961, 20.556], [-3.394, 16.336, 20.573], [-1.667, 3.764, 20.601], [-4.323, 9.14, 20.584], [1.969, 5.59, 20.562], [-1.766, 8.51, 21.86], [-4.44, 13.901, 21.868], [1.788, 10.28, 21.869], [-5.32, 6.724, 21.899], [0.913, 3.153, 21.875], [-0.318, 5.62, 22.177], [-3.013, 10.992, 22.209], [3.27, 7.442, 22.182], [-3.917, 3.841, 22.184], [-6.57, 9.237, 22.19], [0.761, 7.912, 23.325], [-1.929, 13.297, 23.359], [-0.134, 0.809, 23.317], [-2.801, 6.129, 23.318], [-5.493, 11.541, 23.338], [-0.605, 10.602, 23.504], [-3.229, 16.003, 23.502], [-1.484, 3.435, 23.489], [-4.144, 8.822, 23.504], [2.112, 5.266, 23.491], [-1.651, 8.278, 24.646], [-4.336, 13.717, 24.644], [1.878, 10.069, 24.634], [-5.222, 6.515, 24.67], [1.026, 2.989, 24.652], [-0.404, 5.782, 24.957], [-3.145, 11.221, 24.98], [3.19, 7.62, 24.949], [-4.021, 4.018, 24.951], [-6.656, 9.466, 24.967], [0.63, 8.168, 26.271], [-2.071, 13.591, 26.302], [-0.292, 1.104, 26.205], [-2.95, 6.388, 26.243], [-5.62, 11.872, 26.311], [-0.8, 10.922, 26.221], [-3.375, 16.332, 26.216], [-1.66, 3.736, 26.189], [-4.276, 9.114, 26.217], [1.974, 5.592, 26.217]]}}], "notes_on_the_results": {"notes": ["in cell 1 the two interfaces together are rich in the semiconductor's anions, as the search could choose among a face's endings and add atoms; a real contact with fewer to draw on could have another barrier", "the search could add or remove atoms at the chemical potentials given, as if from a reservoir, and the interface energy includes what that gained; had the two crystals been their only source, with pure elements left over or the alloy's proportions shifted, the same cells would give 1.16 J/m², or less if those elements reacted in turn", "along (001) this ordered alloy is a stack of pure planes, and the search tried only three of each face's four endings, so which parent compound's layer meets the contact, and a surplus of up to a plane, may come from that limit or from only a slight preference"]}, "run_times": ["structure search with the learned potential PET-MAD (222 atoms): 1,674 s on 16 vCPUs (AMD EPYC).", "r²SCAN relaxation in our DFT code (222 atoms): 255 s on 60 vCPUs (AMD EPYC).", "r²SCAN single point in our DFT code (222 atoms): 880 s on 60 vCPUs (AMD EPYC)."]}